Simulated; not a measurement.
{"formula": "SrMg2MnSe4", "space_group": "Cmcm", "property": "lattice thermal conductivity", "of": {"temperature_K": 300}, "method": {"name": "harmonic phonons by finite displacements in r²SCAN", "program": "Our DFT code for the forces and phonopy 4.13 for the interpolation, with our own scripts for the force constants and sums", "known_error": "In our tests of r²SCAN, 11 of 136 crystals with a measured structure had an imaginary mode, and in 7 crystals whose lowest mode was at 20i to 73i cm⁻¹, VASP's lay within 9 cm⁻¹ of it."}, "notes": ["Its magnetic state has less symmetry than its space group, as has any distortion that comes with it, which can split modes, and where it makes two kinds of one named point, the softer is listed.", "The remaining notes are on the crystal's structure and ground state.", "r²SCAN can choose the wrong magnetic order, or give one to a crystal that really has none."], "caution": "Some of these results are doubtful; see the notes after them.", "structure": {"cell": {"a": 4.023, "b": 13.53, "c": 13.909}, "sites": [["Sr", "4c", 0, 0.1265, 0.25], ["Mg", "8f", 0, 0.3747, 0.0497], ["Mn", "4c", 0, 0.8504, 0.25], ["Se", "4a", 0, 0, 0], ["Se", "4c", 0, 0.4543, 0.25], ["Se", "8f", 0, 0.2621, 0.611]], "relaxed_in": "r²SCAN", "starting_structure": "a calculated one from the Alexandria database"}, "values": {"conductivity_W_per_m_K": null}, "ground_state": {"method": "r²SCAN", "program": "our DFT code", "energy_above_hull_meV_per_atom": 92, "magnetic_order": "antiferromagnetic"}, "notes_on_the_results": {"notes": ["No conductivity was calculated, since the Boltzmann equation needs every phonon to be real.", "There are imaginary modes at 6 of the 8 wavevectors that were calculated. The lowest calculated mode is 45i cm⁻¹ at Γ. It has 71% of its kinetic energy on Se and 27% on Sr. Se moves furthest. So the crystal would distort at 0 K, unless zero-point motion prevents it. Heat can make such a structure stable, which harmonic phonons can't show.", "The remaining notes are on the crystal's structure and ground state.", "Without a U, the gap in r²SCAN of a compound with moments on an open d shell can be several times too narrow."]}, "run_times": {"this_property": ["Our DFT code, r²SCAN single point, 124 runs (spin-polarised): from 29 s (32 atoms, 40 k-points) to 3.6 min (64 atoms, 20 k-points) on 16 vCPUs, summing to 3.8 h.", "Our DFT code, PBEsol+U single point (32 atoms, 12 k-points, spin-polarised): 14 s on 4 vCPUs (AMD EPYC).", "Our DFT code, PBEsol+U single point (32 atoms, 48 k-points, spin-polarised): 27 s on 16 vCPUs (Intel Xeon).", "Our DFT code, PBEsol+U relaxation (32 atoms, 12 k-points, spin-polarised, 6 steps): 30 s on 16 vCPUs (Intel Xeon).", "Our DFT code, PBEsol+U single point with band energies, 2 runs (32 atoms, 48 k-points, spin-polarised): 46 s (bands at 7 k-points) and 3.2 min (bands at 80 k-points) on 16 vCPUs (Intel Xeon).", "Our DFT code, PBEsol+U DFPT permittivity and Born charges with their ground state (32 atoms, 24 k-points, further k-points of its own for the field's response, spin-polarised): 12 min on 16 vCPUs (Intel Xeon).", "phonopy, phonon spectrum and thermal properties from given force constants (16 atoms): 3 s on 4 vCPUs (AMD EPYC).", "phonopy, phonon density of states from given force constants (16 atoms): 2 s on 4 vCPUs (AMD EPYC).", "Together these used 65 vCPU-hours."]}}